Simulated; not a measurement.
{"formula": "Sc3Cu3Bi4", "space_group": "I-43d", "property": "relaxed structure and formation energy", "method": {"name": "r²SCAN", "program": "dft", "known_error": "On compounds other than oxides and halides in our tests, it missed measured formation enthalpies by 0.06 eV per atom and volumes by 1.6% on average. Its competing phases and elements may have used any of our builds. Put on one zero, their energies agreed within 0.13 meV per atom in nine of ten, but about one magnetic run in fifty ended in another state."}, "notes": ["A learned potential took the relaxation's first steps, and DFT finished it. No distortion of lower symmetry was looked for, except any that an order of spins or orbitals brings, so the crystal may be unstable against one.", "The values with spin–orbit coupling rest on a further run, with no atom moved. All the others leave it out. In our tests on four compounds of Pb, formation energies lay 0.12 eV per atom below measured enthalpies on average without the coupling, and 0.03 below with it.", "The hull is built from a list of measured and predicted phases of these elements, in the same method. Most of those were relaxed by a learned potential and then loosely by DFT, which in a few left the potential's cell as it was.", "In our tests the cohesive energies of 22 transition metals missed by 0.4 eV per atom on average, and a compound carries its elements' errors in proportion.", "Without spin–orbit coupling, which lowers free atoms of Tl, Pb, Bi and Po, the cohesive energy is too high.", "The formation energy is relative to hcp Sc (ferromagnetic in r²SCAN, unlike the real metal; the moments lower that metal by about 40 meV per Sc atom), fcc Cu and rhombohedral Bi.", "Our list of phases has no other structure of this formula, so none was compared.", "Its band edges weren't searched for again with spin–orbit coupling, so its gap with that may be too wide. Its two gaps alone don't show whether spin–orbit coupling has inverted the bands.", "With spin–orbit coupling a gap in r²SCAN is usually too narrow, unless the bands are inverted, so it needn't be nearer the real one than the gap without."], "caution": "Some of these results are doubtful; see the notes after them.", "structure": {"cell": {"a": 9.523}, "sites": [["Sc", "12a", 0.375, 0, 0.25], ["Cu", "12b", 0.875, 0, 0.25], ["Bi", "16c", 0.082, 0.082, 0.082]], "relaxed_in": "r²SCAN", "before_relaxation": {"source": "a calculated one from the Alexandria database", "space_group": "I-43d", "cell": {"a": 9.597}, "sites": [["Sc", "12a", 0.375, 0, 0.25], ["Cu", "12b", 0.875, 0, 0.25], ["Bi", "16c", 0.0848, 0.0848, 0.0848]]}}, "values": {"formation_energy_eV_per_atom": -0.378, "energy_above_hull_meV_per_atom": 132, "cohesive_energy_eV_per_atom": 3.67, "band_gap_eV": 0.42, "gap_is_direct": false, "least_direct_gap_eV": 0.48, "density_g_per_cm3": 8.93, "volume_Å3_per_atom": 21.59, "magnetic_order": "none", "formation_energy_with_spin_orbit_eV_per_atom": -0.336, "band_gap_with_spin_orbit_eV": 0.24, "least_direct_gap_with_spin_orbit_eV": 0.32, "dimensions_of_bonding": 3, "is_polar": false, "nearest_neighbours_Å": {"Cu–Bi": 2.66, "Sc–Cu": 2.92}, "neighbours": {"Sc": "4 Cu at 2.92 Å and 8 Bi (4 at 3.28 and 4 at 3.31 Å)", "Cu": "4 Bi at 2.66 Å and 4 Sc at 2.92 Å", "Bi": "3 Cu at 2.66 Å and 6 Sc (3 at 3.28 and 3 at 3.31 Å)"}, "shortest_distances_of_other_pairs_Å": {"Bi–Bi": 3.56}, "lowest_mixture_of_other_formulas": [{"formula": "ScBi", "space_group": "P6_3/mmc", "share_of_atoms": 0.6, "formation_energy_eV_per_atom": -0.85, "structure_is_from": "our own calculations"}, {"formula": "Cu", "share_of_atoms": 0.3}, {"formula": "Bi", "share_of_atoms": 0.1}], "energy_above_that_mixture_meV_per_atom": 132}, "notes_on_the_results": {"notes": ["With a gap as narrow as this crystal's, r²SCAN can put the wrong valley lowest, as it does in Ge.", "No moments survive from a start with parallel spins.", "The band gap is indirect, from a point near k = (0.24, 0.05, 0) to Γ. At their nearest, the two edges' k-points lie 0.16 Å⁻¹ apart. The least direct gap lies at Γ. Here k is in the reciprocal axes of the conventional cell.", "In r²SCAN, a gap as narrow as this crystal's is often half the real one, or less."]}, "run_times": {"relaxation_and_ground_state": ["The learned potential PET-MAD, first guess at the structure, which DFT may not use (20 atoms): 9 s on 4 vCPUs (Intel Xeon).", "r²SCAN single point, 4 runs (20 atoms): from 15 s (3×3×3 k-mesh) to 51 s (128 k-points) on 4 vCPUs (Intel Xeon), summing to 2.3 min.", "r²SCAN relaxation (20 atoms, 4×4×4 k-mesh, 4 steps): 9 s on 16 vCPUs (AMD EPYC).", "r²SCAN single point with band energies (20 atoms, 4×4×4 k-mesh, bands at 33 k-points): 31 s on 16 vCPUs (Intel Xeon).", "r²SCAN single point with band energies (20 atoms, 4×4×4 k-mesh, bands at 9 k-points): 41 s on 4 vCPUs (Intel Xeon).", "r²SCAN+SOC single point with band energies (20 atoms, 3×3×3 k-mesh, bands at 10 k-points): 25 s on 16 vCPUs (AMD EPYC).", "Together these used 30 vCPU-minutes."]}}